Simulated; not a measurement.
{"formula": "Cr2BrCl3", "space_group": "Pm", "property": "band gap", "method": {"name": "HSE06, without phonons or spin–orbit coupling", "program": "dft", "known_error": "In our tests on 44 magnetic insulators of 3d metals, HSE06 missed the measured gap, mostly an edge of absorption, by 0.7 eV on average, and was usually too wide."}, "notes": ["Whether the gap is direct is judged in the zone of the magnetic cell, which is twice as large as the crystal's primitive cell and folds its bands.", "Excitations within a partly filled d shell can absorb light far below this gap.", "The remaining notes are on the crystal's structure and ground state.", "r²SCAN+U+rVV10 can choose the wrong magnetic order, or give one to a crystal that really has none."], "caution": "The crystal's structure or ground state is in some doubt; see the notes after the results.", "values": {"band_gap_eV": 3.15, "gap_type": "indirect", "least_direct_gap_eV": 3.2, "sizes_of_the_largest_moments_within_atomic_spheres_μB": {"Cr": 3.46}}, "structure": {"cell": {"a": 6.615, "b": 3.492, "c": 7.142, "beta": 120.11}, "sites": [["Cr", "1a", 0, 0, 0], ["Cr", "1b", 0.5008, 0.5, 0.5061], ["Br", "1a", 0.5168, 0, 0.2586], ["Cl", "1a", 0.4937, 0, 0.7333], ["Cl", "1b", 0.9997, 0.5, 0.7684], ["Cl", "1b", 0.9993, 0.5, 0.2312]], "relaxed_in": "r²SCAN+U+rVV10 (U = 1 eV on Cr)", "starting_structure": "a calculated one from the Open Quantum Materials Database"}, "ground_state": {"method": "r²SCAN+U+rVV10", "program": "dft", "energy_above_hull_meV_per_atom": 5, "band_gap_eV": 1.53, "magnetic_order": "antiferromagnetic"}, "notes_on_the_results": {"notes": ["The remaining notes are on the crystal's structure and ground state.", "In its magnetic order, a distortion strains the crystal by up to 0.5%, which is averaged out in the structure that is given."]}, "run_times": {"this_property": ["HSE06 single point with band energies (12 atoms, 3×3×3 k-mesh, bands at 8 k-points, spin-polarised): 49 s on 16 vCPUs (Intel Xeon)."]}}